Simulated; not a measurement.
{"formula": "Zr2TiNi2Pd2As4", "space_group": "Pm", "property": "band gap", "method": {"name": "HSE06, without phonons or spin–orbit coupling", "program": "dft", "known_error": "In our tests HSE06 closed several narrow gaps, of up to 0.3 eV, and an optical one of 0.75 eV. A zero can also be false where the real crystal has a lower symmetry."}, "values": {"band_gap_eV": 0.0}, "structure": {"cell": {"a": 6.453, "b": 3.838, "c": 7.374, "beta": 90.78}, "sites": [["Zr", "1a", 0, 0, 0], ["Zr", "1b", 0.0727, 0.5, 0.6113], ["Ti", "1a", 0.5103, 0, 0.1256], ["Ni", "1a", 0.9108, 0, 0.3603], ["Ni", "1b", 0.1547, 0.5, 0.25], ["Pd", "1a", 0.3926, 0, 0.7336], ["Pd", "1b", 0.6892, 0.5, 0.8699], ["As", "1a", 0.2945, 0, 0.4043], ["As", "1a", 0.7821, 0, 0.6618], ["As", "1b", 0.2945, 0.5, 0.9506], ["As", "1b", 0.7751, 0.5, 0.2141]], "relaxed_in": "r²SCAN", "starting_structure": "a calculated one from the Open Quantum Materials Database"}, "ground_state": {"method": "r²SCAN", "program": "dft", "energy_above_hull_meV_per_atom": 14, "band_gap_eV": 0.0, "magnetic_order": "none"}, "notes_on_the_results": {"notes": ["The valence and conduction bands overlap, by at least 0.34 eV."]}, "run_times": {"this_property": ["HSE06 single point with band energies (11 atoms, 105 k-points, bands at 17 k-points): 9.8 min on 16 vCPUs (AMD EPYC)."]}}